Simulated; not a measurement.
{"formula": "SiP2O7", "space_group": "P2_1/c", "property": "Seebeck coefficient against doping and temperature", "of": {"carriers": "holes"}, "method": {"name": "Boltzmann equation at a constant relaxation time, on HSE06's bands with spin–orbit coupling, as our own script fitted them to its levels and r²SCAN's", "program": "The DFT code and BoltzTraP2 26.3.1", "known_error": "In our only tests with gaps over 1 eV in r²SCAN, on three oxides and TiCoSb, whose gaps reach 2.2 eV, it fell short of all 14 measured coefficients, typically by a third. Our checks add no k-points between the lines that a note describes, so a value can occasionally be off by several times what they show, above all where many bands cross near an edge, as in a supercell."}, "notes": ["Each mass is that of one parabolic band with as many holes and the same conductivity or Seebeck coefficient.", "The values without an axis are for grains of all orientations side by side. In so low a symmetry the axes are the conductivity's principal ones, which are found anew at each doping and temperature.", "While one sign of carrier conducts, the coefficient depends on how the relaxation time changes with energy, and not on its length. The second set of values has scattering in proportion to the density of states, which in doped crystals missed measurements by more, nearly always falling short, and sometimes had the wrong sign.", "The highest power factor is sought among the dopings of 10¹⁷ to 10²¹ per cm³ that give the coefficient the carriers' own sign, and leave the Fermi level within 0.5 eV of the gap.", "Doping only moves the Fermi level in the static crystal's bands, which is crude at 10²¹ per cm³. Phonon drag and polarons are left out, and whether the crystal can be so doped or so heated isn't calculated.", "The remaining notes are on the crystal's structure and ground state.", "The gap in r²SCAN is typically 20 to 30% too narrow, by our tests."], "caution": "Some of these results are doubtful; see the notes after them.", "structure": {"cell": {"a": 4.743, "b": 6.336, "c": 14.761, "beta": 90.08}, "sites": [["Si", "4e", 0.2501, 0.0827, 0.1352], ["P", "4e", 0.2544, 0.1912, 0.9274], ["P", "4e", 0.2616, 0.6057, 0.8316], ["O", "4e", 0.048, 0.7415, 0.3685], ["O", "4e", 0.0506, 0.634, 0.5913], ["O", "4e", 0.1631, 0.0071, 0.2472], ["O", "4e", 0.2879, 0.0634, 0.4107], ["O", "4e", 0.339, 0.1678, 0.0253], ["O", "4e", 0.4509, 0.2049, 0.6796], ["O", "4e", 0.4552, 0.0821, 0.863]], "relaxed_in": "r²SCAN", "starting_structure": "a measured one from the Crystallography Open Database"}, "values": {"net_doping_per_cm3": [1e+18, 1e+19, 1e+20, 1e+21], "seebeck_coefficient_microvolt_per_K": {"300 K": [728, 530, 333, 152], "600 K": [808, 609, 411, 217], "900 K": [845, 647, 448, 251]}, "seebeck_coefficient_with_scattering_by_density_of_states_microvolt_per_K": {"300 K": [680, 481, 282, 89], "600 K": [765, 566, 368, 178], "900 K": [815, 617, 419, 225]}, "seebeck_coefficient_by_axis_microvolt_per_K": {"best conducting": {"300 K": [726, 527, 330, 146], "600 K": [796, 597, 399, 203], "900 K": [828, 630, 431, 233]}, "second": {"300 K": [712, 514, 317, 138], "600 K": [807, 608, 411, 220], "900 K": [852, 653, 455, 259]}, "third": {"300 K": [null, null, null, null], "600 K": [null, null, null, null], "900 K": [null, null, null, null]}}, "conductivity_over_relaxation_time_1e18_per_ohm_m_s": {"300 K": [0.0054, 0.054, 0.54, 4.7], "600 K": [null, null, null, null], "900 K": [null, null, null, null]}, "conductivity_over_relaxation_time_by_axis_1e18_per_ohm_m_s": {"best conducting": {"300 K": [0.011, 0.1, 1.0, 9.1], "600 K": [0.0069, 0.069, 0.68, 6.2], "900 K": [0.005, 0.05, 0.5, 4.7]}, "second": {"300 K": [0.0051, 0.051, 0.5, 4.0], "600 K": [0.0033, 0.033, 0.32, 3.0], "900 K": [0.0026, 0.026, 0.26, 2.5]}, "third": {"300 K": [null, null, null, null], "600 K": [null, null, null, null], "900 K": [null, null, null, null]}}, "fermi_level_below_the_valence_band_top_eV": {"300 K": [-0.16, -0.1, -0.04, 0.03], "600 K": [-0.38, -0.26, -0.14, -0.02], "900 K": [-0.62, -0.44, -0.26, -0.08]}, "conductivity_mass_in_electron_masses": {"300 K": [5.2, 5.2, 5.3, 6.0], "600 K": [null, null, null, null], "900 K": [null, null, null, null]}, "seebeck_mass_in_electron_masses": {"300 K": [6.1, 6.1, 6.1, 6.2], "600 K": [5.7, 5.7, 5.7, 5.5], "900 K": [5.1, 5.1, 5.1, 4.9]}, "highest_power_factor_over_relaxation_time_1e10_W_per_m_K2_s": {"300 K": null, "600 K": null, "900 K": null}, "doping_at_that_power_factor_per_cm3": {"300 K": null, "600 K": null, "900 K": null}, "seebeck_coefficient_at_that_power_factor_microvolt_per_K": {"300 K": null, "600 K": null, "900 K": null}, "gap_of_these_bands_eV": 8.25}, "ground_state": {"method": "r²SCAN", "program": "dft", "energy_above_hull_meV_per_atom": 0, "magnetic_order": "none"}, "notes_on_the_results": {"notes": ["The holes are so heavy that they may hop rather than move in bands, which the calculation assumes.", "The bands are r²SCAN's, corrected by a fit to HSE06's own levels at 36 k-points. Near the edges the fit misses a point that is left out of it by about 1 meV, on average.", "The bands have a gap of 8.25 eV, against a gap of 7.01 eV in r²SCAN with spin–orbit coupling.", "The sums count the calculated bands' states within 1.2 eV of the band edges, with BoltzTraP2's limit on the Fermi function's argument (fd._FD_XMAX) set to 60. For the second set, our script finds the mean squared velocity at each energy in bins of 0.005 meV, on up to eight randomly shifted k-meshes.", "BoltzTraP2 interpolated the bands from 575 k-points that symmetry leaves distinct, and misses further points near the edges by about 1 meV. The crystal's lattice planes lie up to 14.8 Å apart, so each k-point near a band edge was put on a line of 16 across the zone, at right angles to those planes. As a check, the sums were repeated with lines of half as many, and with a Fourier series that is smoother from one line to the next, each time with other random shifts. That changes the given tables of Seebeck coefficients and conductivities by 5% or less, with a coefficient's size taken as at least 86 μV/K and at most 500. Any that it changes by over 5%, or doesn't give, is null, as is an axis's coefficient wherever its conductivity is. So is any mass or power factor that rests on one, or itself changes by over 10%, or whose best doping isn't settled."]}, "run_times": {"this_property": ["r²SCAN+SOC single point with band energies, 5 runs (40 atoms, 24 k-points): from 12 s (bands at 6 k-points) to 63 s (bands at 49 k-points) on 16 vCPUs, summing to 3.2 min.", "Gaussian-process model of a hybrid's correction to the bands, 3 runs: 1 s each on 4 vCPUs (AMD EPYC), summing to 3 s.", "HSE06+SOC single point with band energies, 5 runs (40 atoms, 12 k-points, bands at 6 k-points, light settings): 1.9 to 3.1 min each on 32 vCPUs (Intel Xeon), summing to 13 min.", "r²SCAN+SOC single point with band energies, 7 runs (40 atoms, 24 k-points, bands at 63 k-points): 2.3 to 4.7 min each on 16 vCPUs (Intel Xeon), summing to 22 min.", "BoltzTraP2, band interpolation and Boltzmann transport, 3 runs (40 atoms, 23 bands): from 24 s (291 irreducible k-points) to 45 s (575 irreducible k-points) on 4 vCPUs (AMD EPYC), summing to 1.7 min.", "Together these used 14 vCPU-hours."]}}